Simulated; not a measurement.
{"formula": "CsKMnCl4", "space_group": "P2_1/m", "property": "magnetocrystalline anisotropy and orbital moments", "method": {"name": "r²SCAN with spin–orbit coupling, in the projected form, by second variation", "program": "dft", "known_error": "On insulators with first-row d³ or high-spin d⁵ ions in our tests, it missed the measured anisotropy by up to 0.35 meV per magnetic atom. On eight of those in the DFT code, second variation missed by up to 0.13 meV, which was half of that crystal's measured value, and gave the wrong sign for one with a tiny anisotropy. r²SCAN has no unique form for spins that can tilt. On 60 random magnets with small cells, in the DFT code but with older PAW data and coarser k-meshes, the spin–orbit part in its multicollinear form, which we trust less, differed from the projected form's by a median of 21%, and had the other sign for 6. In the projected form, second variation came within 10% of self-consistent runs for 56 of the 58 of those that had both."}, "notes": ["These values belong to the calculated collinear order, which may well not be the real one, and another order would have others.", "The anisotropy is for 0 K, and includes the dipolar energy. We haven't tested the orbital moments against measurements.", "An element's sites are numbered as they come in the structure.", "The remaining notes are on the crystal's structure and ground state.", "In our tests on five chlorides and bromides, the gap in r²SCAN with a U was up to 1.5 eV too narrow.", "r²SCAN+U+rVV10 can choose the wrong magnetic order, or give one to a crystal that really has none."], "caution": "Some of these results are doubtful; see the notes after them.", "values": {"anisotropy_constant_MJ_per_m3": 0.0038, "anisotropy_energy_meV_per_magnetic_atom": 0.0051, "easy_axis": "[1 0 0.58]", "hard_axis": "[1 0 −0.82]", "direction_is_clear_of_the_known_error": false, "orbital_moments_μB": {"spins along [1 0 0.58]": {"Mn": 0.005}, "spins along b": {"Mn": 0.005}}}, "structure": {"cell": {"a": 6.453, "b": 7.185, "c": 10.01, "beta": 113.35}, "sites": [["Cs", "2e", 0.1567, 0.25, 0.4061], ["K", "2e", 0.3124, 0.25, 0.9737], ["Mn", "2e", 0.6769, 0.25, 0.7873], ["Cl", "2e", 0.9046, 0.25, 0.6562], ["Cl", "2e", 0.877, 0.25, 0.0427], ["Cl", "4f", 0.5594, 0.4884, 0.2624]], "relaxed_in": "r²SCAN+U+rVV10 (U = 1.7 eV on Mn)", "starting_structure": "a calculated one from the Alexandria database"}, "ground_state": {"method": "r²SCAN+U+rVV10", "program": "dft", "energy_above_hull_meV_per_atom": 53, "magnetic_order": "antiferromagnetic"}, "notes_on_the_results": {"notes": ["In the calculated order, spins are opposed in all of the Mn–Mn pairs at 5.86 Å and in all at 6.39 Å. The real crystal's pattern can be another.", "Spin–orbit coupling is added to the collinear state by second variation. In r²SCAN the spin moments within atomic spheres are Mn ±4.22, Cl1 ±0.05, Cl2 ±0.05, Cl3 ±0.05 μB. This calculation leaves out the U, so its moments and gap differ from the ground state's. Without spin–orbit coupling, and on a rough k-mesh, the gap is about 3.9 eV.", "The easiest direction comes out as [1 0 0.58]. Spins along b cost 0.0051 meV per magnetic atom more, and along [1 0 −0.82], the hardest, 0.0319. The barrier between the first two is K = 0.0038 MJ/m³. K is less than semilocal functionals usually miss by in an insulator, so which direction is easier isn't settled.", "In meV per magnetic atom, the energy along b less that along [1 0 0.58] is made of +0.0114 from spin–orbit coupling in second variation and −0.0063 from the dipolar fields between the atoms (without a sample's shape). Half the change in each element's spin–orbit energy is Cs +0.0025, K −0.0001, Mn +0.0045, Cl +0.0042. That splits what two elements cause together equally between them, and would add up to the first part if second order were exact.", "Orbital moments are means over a site's atoms, projected on orthogonalised (Löwdin) atomic orbitals, in second variation, and positive where parallel to the atom's spin.", "The dipolar part is summed over the spin density of the run without spin–orbit coupling. It leaves out each atom's field on itself, taking an atom to be all the points that lie nearest to it. With touching spheres as the atoms, it would be −0.0055 meV per magnetic atom, in place of −0.0063.", "In its projected form, r²SCAN sees the spin density only along the direction that is being tested, so a tilt of the spins away from that direction has no exchange field.", "The finest k-mesh has 192 points, with a smearing of 0.05 eV. The directions are compared by their free energies at that smearing. The PAW data and the cutoff, of 528 eV, are the defaults of the DFT code.", "The remaining notes are on the crystal's structure and ground state.", "The crystal's relaxation moved far from the starting structure."]}, "run_times": {"this_property": ["r²SCAN single point (14 atoms, 24 k-points, spin-polarised): 28 s on 4 vCPUs (Intel Xeon).", "NumPy and SciPy, dipolar sum over the spin density: 18 s on 4 vCPUs (Intel Xeon).", "r²SCAN single point with force-theorem magnetic anisotropy, continued from the converged state, 2 runs (14 atoms, 24 k-points, spin-polarised): 52 s and 3.4 min (192-point k-mesh for the non-self-consistent bands) on 4 vCPUs (Intel Xeon).", "Together these used 20 vCPU-minutes."]}}